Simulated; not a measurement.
{"formula": "In3.5Ga3.5Te10", "space_group": "R32", "property": "random alloy", "of": {"alloy": "(In1-xGax)7Te10", "x": 0.5}, "method": {"name": "r²SCAN+rVV10 on a special quasirandom cell of 68 atoms, at 0 K and without the entropy of mixing; the gap is HSE06's without spin–orbit coupling, self-consistent on one k-point, plus what a dense mesh adds in the end members, and with degenerate band edges averaged", "program": "The DFT code, and icet 4.0 for the arrangement", "known_error": "In our tests on 150 semiconductors to which it gave 1 to 4 eV, HSE06 missed the measured gap by 0.3 eV on average, and was up to about 1 eV too narrow in ionic ones; in 15 alloys, mostly of tetrahedral semiconductors, its bowing was 0.2 eV off on average."}, "notes": ["A point with no name holds a band edge of an end member, and in the alloy may lie on a valley's slope.", "The gap with spin–orbit coupling is HSE06's, less the 0.08 eV that the coupling takes from the end members' gaps in r²SCAN+rVV10, in proportion.", "In so small a cell the nearest of the shared sites are filled in an ordered way, and not at random.", "The distances are means over each shared site's 4 nearest atoms.", "In is spread evenly over 3 kinds of site, though real atoms may prefer one.", "The formation energy is relative to α-Ga, fcc In and trigonal Te.", "Coordinates of k are in the reciprocal axes of the conventional cell."], "caution": "Some of these results are doubtful; see the notes after them.", "structure": {"cell": {"a": 14.715, "c": 18.469}, "sites": [[{"In": 0.5, "Ga": 0.5}, "6c", 0, 0, 0.0711], [{"In": 0.5, "Ga": 0.5}, "18f", -0.0029, 0.581, 0.251], [{"In": 0.5, "Ga": 0.5}, "18f", 0.0806, 0.8866, 0.2698], ["Te", "6c", 0, 0, 0.3337], ["Te", "9d", 0.4079, 0, 0], ["Te", "9e", 0.8321, 0, 0.5], ["Te", "18f", 0.0304, 0.5647, 0.3963], ["Te", "18f", 0.0493, 0.1919, 0.1293]], "relaxed_in": "r²SCAN+rVV10", "starting_structure": "one between the relaxed In7Te10 and Ga7Te10, both begun in the structure of In7Te10, which is a measured one from the Crystallography Open Database"}, "values": {"band_gap_eV": 1.72, "band_gap_with_spin_orbit_eV": 1.64, "gap_type": null, "valence_top_at": "near k = (0.33, 0, 0)", "conduction_bottom_at": "zone-boundary point k = (0.5, 0, 0.5)", "least_direct_gap_eV": 1.73, "gaps_to_the_conduction_edge_at_other_points_eV": {"near k = (0, 0.6, 0.48)": 1.75, "Γ": 1.85}, "bowing_at_this_x_eV": -0.02, "end_members_gaps_in_this_structure_eV": {"In7Te10": 1.72, "Ga7Te10": 1.59}, "mixing_energy_meV_per_atom": 4.9, "interaction_parameter_eV_per_shared_site": 0.048, "formation_energy_eV_per_atom": -0.401, "density_g_per_cm3": 5.53, "volume_Å3_per_atom": 33.95, "volume_above_vegards_law_percent": 0.4, "mean_nearest_neighbour_distances_Å": {"In–Ga": 2.63, "In–Te": 2.82, "Ga–Te": 2.65}}, "ground_state": {"method": "r²SCAN+rVV10", "program": "dft", "energy_above_hull_meV_per_atom": 5}, "notes_on_the_results": {"notes": ["The direct and indirect gaps are too close to tell which is the smaller.", "The bowing is of the gap from near k = (0.33, 0, 0) to zone-boundary point k = (0.5, 0, 0.5), which is 1.85 eV in In7Te10 and 1.59 in Ga7Te10.", "The structure is the supercell's average, in In7Te10's symmetry, and the atoms lie up to 0.22 Å from its sites. A learned potential took the relaxation's first steps, and DFT finished it."]}, "run_times": {"this_property": ["The learned potential PET-MAD, first guess at the structure, which DFT may not use, 2 runs (34 atoms): 11 to 15 s each on 4 vCPUs (AMD EPYC).", "r²SCAN+rVV10 single point (34 atoms, 3×3×3 k-mesh, spin-polarised): 28 s on 16 vCPUs (AMD EPYC).", "r²SCAN+rVV10 single point (34 atoms, 9 k-points): 32 s on 4 vCPUs (AMD EPYC).", "r²SCAN+rVV10 relaxation, 2 runs (34 atoms): 28 s (32 k-points, 2 steps) and 71 s (3×3×3 k-mesh, 9 steps) on 16 vCPUs.", "r²SCAN+rVV10 single point with band energies, 3 runs (34 atoms, 3×3×3 k-mesh): from 35 s (bands at 25 k-points) to 60 s (bands at 31 k-points) on 16 vCPUs (AMD EPYC), summing to 2.2 min.", "r²SCAN+rVV10+SOC single point with band energies (34 atoms, 9 k-points, bands at 9 k-points): 64 s on 16 vCPUs (AMD EPYC).", "r²SCAN+rVV10 single point, 5 runs (34 atoms): from 16 s (16 k-points) to 35 s (3×3×3 k-mesh, spin-polarised) on 16 vCPUs (AMD EPYC), summing to 2.2 min.", "r²SCAN+rVV10 relaxation, 3 runs: from 22 s (34 atoms, 2×2×2 k-mesh, 7 steps) to 2.1 min (68 atoms, 2×2×2 k-mesh, 6 steps) on 16 vCPUs (AMD EPYC), summing to 3.2 min.", "r²SCAN+rVV10 single point with band energies, 6 runs: from 11 s (34 atoms, 2 k-points, bands at 4 k-points) to 58 s (68 atoms, 1 k-point, bands at 10 k-points) on 16 vCPUs (AMD EPYC), summing to 3.6 min.", "The learned potential PET-MAD, relaxations of the shaken end members, with the choice of their supercell (68 atoms): 51 s on 4 vCPUs (AMD EPYC).", "HSE06 single point with band energies, 2 runs (34 atoms, bands at 4 k-points): 93 s (4 k-points) and 1.9 min (2×2×2 k-mesh) on 32 vCPUs (AMD EPYC).", "HSE06 single point with band energies, 2 runs (34 atoms, 2 k-points, bands at 4 k-points): 5.6 to 8.4 min each on 16 vCPUs (AMD EPYC).", "icet and the learned potential PET-MAD, search for a special quasirandom structure, and its relaxation to start DFT from (68 atoms): 72 s on 4 vCPUs (AMD EPYC).", "r²SCAN+rVV10+SOC single point with band energies, 2 runs (34 atoms, 2 k-points, bands at 4 k-points): 50 to 60 s each on 16 vCPUs (AMD EPYC).", "HSE06 single point with unfolded bands (68 atoms, 1 k-point, bands at 4 k-points): 26 min on 32 vCPUs (AMD EPYC).", "Together these used 24 vCPU-hours.", "Of these, the runs added for a random alloy's supercell (methods run: a learned potential, r²SCAN+rVV10, HSE06, r²SCAN+rVV10+SOC) used 23 vCPU-hours.", "A calculation may also rest on runs that weren't added for it.", "Its runs, timed or not, include those on its pure end members."]}}